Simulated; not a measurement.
{"formula": "Y3BSe2", "space_group": "Fddd", "property": "Bader charges", "method": {"name": "r²SCAN, with Bader's analysis of the density", "program": "our DFT code", "known_error": "In our tests on over 100 crystals, our DFT code's and VASP's mean charges of an element differed by 0.01 e in the median, and by about 0.3 e at most, in perchlorates, where our DFT code's match a calculation with all the electrons."}, "notes": ["A Bader charge is not an oxidation state: in a salt it's usually smaller, and in an alloy it also counts how the atoms share the space.", "Our own script averages the atoms' charges, and gives any maximum of the density on a bond between two like atoms of a non-metal or metalloid to those atoms.", "Electrons between the atoms, as in an electride, count as an atom's unless the density has a maximum there."], "caution": "The crystal's structure or ground state is in some doubt; see the notes after the results.", "structure": {"origin_choice": 2, "cell": {"a": 8.081, "b": 11.339, "c": 23.801}, "sites": [["Y", "16e", 0.3411, 0.125, 0.125], ["Y", "32h", 0.1098, 0.3593, 0.2147], ["B", "16g", 0.125, 0.125, 0.0412], ["Se", "16g", 0.125, 0.125, 0.3786], ["Se", "16g", 0.125, 0.125, 0.5453]], "relaxed_in": "r²SCAN", "starting_structure": "a calculated one from the Alexandria database"}, "values": {"mean_charges_e": {"Y": 1.77, "B": -2.39, "Se": -1.47}, "mean_basin_volumes_Å3": {"Y": 15.7, "B": 26.3, "Se": 31.5}}, "ground_state": {"method": "r²SCAN", "program": "our DFT code", "energy_above_hull_meV_per_atom": 15, "magnetic_order": "none"}, "notes_on_the_results": {"notes": ["The remaining notes are on the crystal's structure and ground state.", "The ground state's bands, in r²SCAN, touch or overlap only slightly, and that functional can close a real gap."]}, "run_times": {"this_property": ["Our DFT code, r²SCAN single point with Bader charges (24 atoms, 189 k-points): 43 s on 16 vCPUs (Intel Xeon)."]}}